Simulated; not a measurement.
{"formula": "BaV4O8", "space_group": "C2/m", "property": "relaxed structure and formation energy", "method": {"name": "r²SCAN+U (U = 1 eV on V)", "program": "dft", "known_error": "On oxides and halides with a U in our tests, it missed measured formation enthalpies by 0.03 eV per atom and volumes by 1% on average. Its competing phases and elements may have used one too. Put on one zero, their energies agreed within 0.13 meV per atom in nine of ten, but about one magnetic run in fifty ended in another state."}, "notes": ["The hull is built from a list of measured and predicted phases of these elements, in the same method. Most of those were relaxed by a learned potential and then loosely by DFT, which in a few left the potential's cell as it was.", "The energies of the metals with a U, and of O₂, F₂ and Cl₂, each have a shift that is fitted to measured formation enthalpies.", "A label such as V1 counts that element's sites, in the structure's order.", "Through its 6 O, Ba shares faces with 2 V, and corners with 12 V. Through its 6 O, V1 shares edges with 6 V, and corners with 4 Ba. Through its 6 O, V2 shares a face with 1 Ba, edges with 6 V, and corners with 2 Ba.", "The formation energy is relative to bcc Ba, V's fitted energy and O₂'s fitted energy.", "In our tests on oxides, the gap in r²SCAN with a U missed measured ones by 0.5 eV on average, and was about as often too wide as too narrow.", "r²SCAN+U can choose the wrong magnetic order, or give one to a crystal that really has none."], "caution": "Some of these results are doubtful; see the notes after them.", "values": {"formation_energy_eV_per_atom": -2.612, "energy_above_hull_meV_per_atom": 93, "band_gap_eV": 0.45, "gap_is_direct": false, "least_direct_gap_eV": 0.51, "density_g_per_cm3": 4.11, "volume_Å3_per_atom": 14.56, "magnetic_order": "ferromagnetic", "kind_of_order_is_decided_in_this_method": false, "net_moment_μB_per_formula_unit": 6.0, "dimensions_of_bonding": 3, "is_polar": false, "nearest_neighbours_Å": {"V–O": 1.8, "Ba–O": 2.7}, "neighbours": {"Ba": "6 O (4 at 2.70 and 2 at 2.72 Å)", "V1": "6 O (2 at 1.97, 2 at 2.00 and 2 at 2.05 Å) [VO₆ octahedron, angles 83 to 100°]", "V2": "6 O at 1.80 to 2.03 Å [VO₆ octahedron, uneven bonds, angles 82 to 102°]", "O1": "3 V (1 at 1.80 and 2 at 2.05 Å)", "O2": "3 V (2 at 1.97 and 1 at 2.03 Å) and 1 Ba at 2.72 Å", "O3": "3 V (1 at 1.94, 1 at 2.00 and 1 at 2.02 Å) and 1 Ba at 2.70 Å"}, "shortest_distances_of_other_pairs_Å": {"V–V": 2.87, "Ba–V": 3.36}, "lowest_mixture_of_other_formulas": [{"formula": "BaV10O17", "space_group": "C2/c", "share_of_atoms": 0.392, "formation_energy_eV_per_atom": -2.607, "structure_is_from": "the Materials Project"}, {"formula": "V3O5", "space_group": "P-1", "share_of_atoms": 0.336, "formation_energy_eV_per_atom": -2.519, "structure_is_from": "the Materials Project"}, {"formula": "Ba3V2O8", "space_group": "R-3m", "share_of_atoms": 0.273, "formation_energy_eV_per_atom": -3.077, "structure_is_from": "the Materials Project"}], "energy_above_that_mixture_meV_per_atom": 93}, "structure": {"cell": {"a": 10.037, "b": 5.948, "c": 8.062, "beta": 128.11}, "sites": [["Ba", "2a", 0, 0, 0], ["V", "4h", 0, 0.2584, 0.5], ["V", "4i", 0.256, 0, 0.529], ["O", "4i", 0.1678, 0, 0.6665], ["O", "4i", 0.3309, 0, 0.3461], ["O", "8j", 0.0907, 0.2452, 0.3377]], "relaxed_in": "r²SCAN+U (U = 1 eV on V)", "before_relaxation": {"source": "a calculated one from the Alexandria database", "space_group": "C2/m", "cell": {"a": 10.147, "b": 6.115, "c": 8.08, "beta": 127.94}, "sites": [["Ba", "2a", 0, 0, 0], ["V", "4h", 0, 0.2493, 0.5], ["V", "4i", 0.2631, 0, 0.5312], ["O", "4i", 0.1575, 0, 0.6677], ["O", "4i", 0.338, 0, 0.3467], ["O", "8j", 0.08, 0.2399, 0.3371]]}}, "notes_on_the_results": {"notes": ["A learned potential took the relaxation's first steps, and DFT finished it. Its relaxation looked for no distortion of lower symmetry, except any that an order of spins or orbitals brings. A separate calculation of its harmonic phonons, in the same method, gave an imaginary mode. That may mean that the crystal would distort at 0 K, but in a metal or a magnet it can also be only an error of that calculation. These values are for the structure as given.", "Another structure of this formula, one built by analogy in space group C2/m too but with its atoms arranged differently, lies 34 meV per atom below the crystal. That structure has a formation energy of −2.646 eV per atom and 11.3 Å³ per atom, and is listed with 13 atoms in its primitive cell. On its own mesh of k-points, that structure's gap is 0.5 eV in r²SCAN+U (a full calculation may find another magnetic order, and a gap that differs by about 1 eV).", "The magnetic order is undecided, since the lowest states are too close to rank with confidence.", "Occupations of the d shells' natural orbitals, out of 1 for each spin, with U = 1 eV on V: V1, majority 0.93, 0.91, 0.27, 0.26, 0.16 and minority 0.23 × 2, 0.10, 0.09 × 2; V2, majority 0.98, 0.38, 0.31, 0.27, 0.26 and minority 0.31, 0.28, 0.16 × 2, 0.11.", "The electrons with a U may settle in several states, and this is the lowest that a search found in this cell.", "The band gap is indirect, from the zone-boundary point k = (1, 0, 0) to a point near k = (0, 0.33, 0.5). Both edges of the gap belong to the majority spin. The least direct gap within one spin lies at the zone-boundary point k = (1, 0, 0). Here k is in the reciprocal axes of the conventional cell."]}, "run_times": {"relaxation_and_ground_state": ["The learned potential PET-OMat, first guess at the structure, which DFT may not use (13 atoms): 7 s on 4 vCPUs (AMD EPYC).", "r²SCAN+U single point, 31 runs: from 8 s (13 atoms, 100 k-points, light settings) to 4.2 min (26 atoms, 288 k-points, spin-polarised) on 4 vCPUs, summing to 28 min.", "r²SCAN+U single point, 11 runs (spin-polarised): from 9 s (26 atoms, 64 k-points, light settings) to 2.1 min (26 atoms, 288 k-points) on 16 vCPUs, summing to 6.9 min.", "r²SCAN+U single point, 3 runs (26 atoms, spin-polarised): from 4 s (64 k-points, light settings) to 6 s (288 k-points) on one H100 GPU, summing to 13 s.", "r²SCAN+U search for the lowest filling of the orbitals, 2 runs (13 atoms, 16 k-points, spin-polarised, light settings): 31 to 48 s each on 4 vCPUs (Intel Xeon 6975P-C).", "r²SCAN+U relaxation, 4 runs (spin-polarised): from 72 s (13 atoms, 100 k-points, 8 steps) to 2.3 min (26 atoms, 64 k-points, 10 steps) on 4 vCPUs, summing to 6.8 min.", "r²SCAN+U relaxation, 8 runs (spin-polarised): from 14 s (13 atoms, 192 k-points, 2 steps) to 3.6 min (26 atoms, 60 k-points, 24 steps) on 16 vCPUs, summing to 15 min.", "r²SCAN+U relaxation, 4 runs (spin-polarised): from 5 s (26 atoms, 64 k-points, 8 steps) to 12 s (26 atoms, 60 k-points, 18 steps) on one H100 GPU, summing to 34 s.", "r²SCAN+U single point, 3 runs (spin-polarised): from 11 s (26 atoms, 64 k-points, light settings) to 50 s (26 atoms, 288 k-points) on one H100 GPU, summing to 1.7 min.", "r²SCAN+U single point, 4 runs (spin-polarised): from 2.1 min (26 atoms, 54 k-points, light settings) to 8.1 min (13 atoms, 100 k-points, light settings) on 4 vCPUs (Intel Xeon), summing to 19 min.", "r²SCAN+U single point, 2 runs (26 atoms, spin-polarised): 8.0 min (288 k-points) and 20 min (96 k-points) on 16 vCPUs.", "r²SCAN+U single point with band energies, 2 runs (13 atoms, 192 k-points, spin-polarised): 16 s (bands at 28 k-points) and 2.6 min (bands at 195 k-points) on 4 vCPUs.", "Together these used 17 vCPU-hours and 2.5 min of an H100."]}}